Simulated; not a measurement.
{"material": "amorphous Hf₅₃Zr₃₄Ti₁₃ oxide", "family": "amorphous high-κ oxides", "design": {"base": "Hf", "second": "Ti", "second_percent": 13, "third": "Zr", "third_percent": 34, "fourth": null, "fourth_percent": 0, "nitrogen": 0}, "nominal_atomic_percent": {"Hf": 17.67, "O": 66.67, "Ti": 4.33, "Zr": 11.33}, "method": "One cell of this glass, which learned potentials quenched from the melt and DFT then relaxed. One cell's values scatter about the glass's. Springs kept the hot anions from pairing. So fast a quench leaves more disorder than a real glass has, and the composition may really crystallise or unmix. VASP then calculated the cells in r²SCAN+rVV10 at one k-point, without spin. A cell counts as relaxed if no force is over 0.15 eV/Å. A learned potential proposes how the ions follow a strain or a field, and directions in which it slides are pinned. That can leave one cell's modulus a fifth too high. The moduli are Voigt's averages, an upper bound. Neighbours are counted within 1.32 times the cation's usual distance to its three nearest anions, and their means are over the cations. The mean bond length averages each kind of bond's median. The formation energy is from the elements' crystals and molecules, whose runs had their own cutoff and k-meshes, with no correction. The electrons' responses are plain r²SCAN's. The spectrum is of independent electrons on a finer mesh, with the empty bands raised by HSE06's shift. Tauc's line is fitted where α is 30,000 to 200,000 per cm, and no gap is given where it ends well below the cells' lowest transitions. The index is at 633 nm, from ε∞ in a finite field, with that spectrum's dispersion.", "check_against_measurements": {"summary": "Against measurements on dense films and bulk glasses of oxides and oxynitrides, this method's mean error, and its root-mean-square error in a change, were: density 1% low and 5% (45 cases); Young's modulus 18% low and 21% (29 cases); index 1% high and 3% (34 cases); dielectric constant κ 3% low and 37% (76 cases); Tauc gap 13% low and 23% (31 cases, and 1 with no value). Over amorphous materials of all sorts, they were 1% high and 2% for 50 bond lengths, and 1% high and 13% for 53 coordination numbers. No formation energy or thermal conductivity was compared.", "properties": {"density": {"bar": "met", "least_change_taken_as_resolved": "12%"}, "Young's modulus": {"bar": "missed, with an error in a change of 21% (23% among films), against a bar of 11% and 64% for predicting no change", "least_change_taken_as_resolved": "26%"}, "refractive index": {"bar": "missed, with an error in a change of 4.1% among films, against a bar of 3.5% and 19% for predicting no change", "least_change_taken_as_resolved": "7%"}, "dielectric constant κ": {"bar": "missed, with an error in a change of 37% (45% among films), against a bar of 15% and 90% for predicting no change", "least_change_taken_as_resolved": "57%"}, "Tauc gap": {"bar": "missed, with an error in a change of 23%, against a bar of 9% and 39% for predicting no change", "least_change_taken_as_resolved": "26%"}, "mean bond length": {"bar": "missed, with an error in a change of 2.7% among films, against a bar of 2% and 22% for predicting no change", "least_change_taken_as_resolved": "4%"}, "mean coordination number": {"bar": "missed, with an error in a change of 13% (15% among films), against a bar of 10% and 69% for predicting no change", "least_change_taken_as_resolved": "17%"}}}, "known_limit": "In the comparison with measurements, five of nine films with much La or Zr had a calculated κ of 1.6 to 1.8 times the measured one, though two of LaLuO₃ had a third too little. So a rise in κ that comes from adding either may not be real.", "atoms_in_the_cell": {"Hf": 17, "O": 66, "Ti": 5, "Zr": 11}, "density_g_per_cm3": 7.457, "youngs_modulus_gpa": 120.591, "mean_coordination": 6.333, "mean_bond_length_angstrom": 2.093, "formation_energy_ev_per_atom": -3.633, "bulk_modulus_gpa": 107.054, "shear_modulus_gpa": 45.948, "failures": [], "structure_from_the_learned_potential": {"cubic_cell_side_angstrom": 10.601, "positions_angstrom": {"Hf": [[0.591, 6.967, 9.786], [0.447, 10.45, 3.203], [7.64, 2.263, 3.468], [7.787, 1.678, 7.98], [9.76, 4.651, 7.662], [9.868, 9.988, 10.158], [10.526, 2.608, 5.155], [4.256, 2.043, 8.901], [0.262, 7.162, 2.709], [8.665, 9.822, 5.34], [0.823, 1.754, 8.646], [1.903, 5.429, 5.056], [8.704, 3.606, 10.551], [3.593, 8.119, 6.28], [2.22, 0.289, 6.061], [5.255, 3.026, 5.681], [8.101, 9.48, 2.127]], "O": [[7.084, 6.594, 3.993], [0.516, 4.311, 6.215], [8.335, 5.536, 6.489], [3.835, 1.527, 5.143], [9.774, 8.05, 0.7], [4.221, 8.331, 8.26], [7.122, 7.761, 1.415], [4.277, 7.421, 4.357], [4.84, 5.276, 1.414], [10.311, 8.59, 8.757], [5.293, 9.057, 10.307], [5.581, 4.794, 6.682], [6.655, 4.013, 4.462], [2.314, 2.655, 9.795], [9.478, 5.671, 9.903], [7.115, 9.518, 4.067], [9.841, 10.59, 1.601], [0.411, 6.305, 7.827], [7.03, 7.468, 9.082], [3.816, 4.343, 4.678], [5.994, 0.409, 8.8], [5.916, 7.255, 6.615], [10.325, 3.337, 9.064], [1.557, 8.837, 2.662], [2.408, 5.709, 9.707], [1.721, 7.458, 5.487], [5.062, 5.69, 9.213], [2.58, 3.575, 1.635], [3.136, 9.612, 4.737], [1.37, 1.266, 4.39], [3.496, 3.544, 7.733], [4.0, 0.599, 10.478], [6.439, 1.466, 4.89], [7.8, 1.908, 10.019], [1.355, 3.698, 4.008], [7.69, 10.404, 6.992], [9.603, 8.812, 3.413], [9.644, 0.699, 8.615], [9.104, 5.968, 2.298], [0.838, 6.143, 1.059], [2.191, 6.274, 3.135], [7.857, 9.905, 0.041], [1.059, 0.475, 10.221], [9.033, 2.664, 6.645], [7.876, 4.034, 8.584], [0.254, 9.925, 5.496], [1.009, 1.761, 6.714], [5.084, 9.681, 6.297], [3.226, 6.077, 6.707], [7.508, 3.322, 1.726], [5.373, 2.696, 10.518], [9.254, 0.983, 4.139], [2.982, 0.728, 8.024], [7.152, 5.358, 0.269], [2.07, 9.205, 7.307], [3.82, 7.469, 1.361], [9.004, 8.091, 6.134], [1.94, 1.089, 2.143], [5.843, 2.354, 7.464], [10.371, 2.846, 0.943], [4.577, 9.723, 2.64], [1.89, 8.438, 10.247], [7.038, 0.655, 2.149], [9.168, 3.542, 3.934], [4.961, 2.604, 2.716], [10.504, 6.147, 4.416]], "Ti": [[3.537, 5.24, 8.29], [1.443, 2.216, 0.787], [3.41, 8.398, 2.939], [5.678, 3.653, 1.416], [8.488, 6.571, 0.736]], "Zr": [[0.264, 8.123, 6.76], [6.086, 0.454, 0.239], [6.8, 5.729, 7.986], [2.883, 2.546, 3.445], [2.754, 5.556, 1.262], [6.185, 9.056, 8.047], [5.599, 7.061, 0.231], [3.169, 9.628, 9.463], [5.259, 10.424, 4.462], [5.546, 5.982, 4.97], [8.595, 5.438, 4.412]]}}, "structure_relaxed_by_dft": {"cubic_cell_side_angstrom": 10.59, "positions_angstrom": {"Hf": [[0.584, 6.945, 9.771], [0.454, 10.447, 3.188], [7.626, 2.263, 3.454], [7.782, 1.678, 7.973], [9.749, 4.64, 7.643], [9.863, 9.975, 10.149], [10.521, 2.599, 5.134], [4.266, 2.037, 8.884], [0.255, 7.158, 2.718], [8.67, 9.806, 5.328], [0.821, 1.754, 8.628], [1.897, 5.413, 5.057], [8.695, 3.602, 10.541], [3.6, 8.104, 6.286], [2.221, 0.285, 6.054], [5.249, 3.015, 5.673], [8.099, 9.455, 2.114]], "O": [[7.068, 6.6, 3.989], [0.53, 4.294, 6.212], [8.324, 5.529, 6.482], [3.834, 1.52, 5.136], [9.747, 8.045, 0.723], [4.22, 8.333, 8.271], [7.104, 7.751, 1.411], [4.27, 7.412, 4.345], [4.84, 5.29, 1.416], [10.293, 8.564, 8.751], [5.274, 9.064, 10.326], [5.581, 4.778, 6.676], [6.648, 4.017, 4.455], [2.316, 2.67, 9.768], [9.468, 5.666, 9.894], [7.121, 9.513, 4.052], [9.832, 10.577, 1.592], [0.421, 6.284, 7.814], [7.008, 7.46, 9.073], [3.802, 4.326, 4.673], [5.987, 0.421, 8.799], [5.891, 7.249, 6.61], [10.299, 3.325, 9.046], [1.551, 8.825, 2.657], [2.401, 5.704, 9.71], [1.73, 7.441, 5.482], [5.048, 5.684, 9.202], [2.594, 3.571, 1.632], [3.132, 9.59, 4.735], [1.379, 1.261, 4.382], [3.51, 3.538, 7.703], [3.984, 0.626, 10.466], [6.437, 1.466, 4.882], [7.804, 1.904, 10.01], [1.346, 3.694, 3.99], [7.682, 10.39, 6.984], [9.596, 8.804, 3.413], [9.639, 0.696, 8.611], [9.09, 5.957, 2.301], [0.832, 6.15, 1.061], [2.176, 6.264, 3.141], [7.85, 9.889, 0.033], [1.076, 0.465, 10.197], [9.019, 2.66, 6.629], [7.869, 4.032, 8.579], [0.257, 9.908, 5.492], [0.991, 1.743, 6.696], [5.074, 9.672, 6.295], [3.237, 6.064, 6.697], [7.507, 3.322, 1.718], [5.379, 2.709, 10.497], [9.254, 0.979, 4.129], [2.973, 0.742, 8.005], [7.145, 5.346, 0.271], [2.074, 9.188, 7.31], [3.801, 7.474, 1.367], [8.991, 8.077, 6.136], [1.934, 1.086, 2.135], [5.843, 2.346, 7.45], [10.375, 2.844, 0.94], [4.574, 9.728, 2.635], [1.869, 8.427, 10.249], [7.04, 0.654, 2.142], [9.153, 3.535, 3.928], [4.977, 2.605, 2.71], [10.485, 6.146, 4.429]], "Ti": [[3.524, 5.228, 8.285], [1.46, 2.216, 0.775], [3.399, 8.396, 2.948], [5.677, 3.664, 1.406], [8.473, 6.559, 0.737]], "Zr": [[0.27, 8.108, 6.754], [6.07, 0.449, 0.257], [6.788, 5.715, 7.973], [2.884, 2.543, 3.443], [2.747, 5.561, 1.273], [6.187, 9.061, 8.038], [5.577, 7.069, 0.229], [3.139, 9.628, 9.462], [5.26, 10.408, 4.452], [5.534, 5.968, 4.965], [8.577, 5.432, 4.403]]}}, "run_times": ["melt and quench on the learned potential PET-MAD-S 1.6 (with VASP's single points, to correct its pressure), 6 runs (99 to 102 atoms): 3,839 to 7,076 s each on 4 vCPUs (AMD EPYC, Intel Xeon).", "r²SCAN+rVV10 relaxation in VASP, 6 runs (99 to 102 atoms): 350 to 1,188 s each on 16 vCPUs (AMD EPYC, Intel Xeon).", "r²SCAN response to a field in VASP, 4 runs (99 to 102 atoms): 940 to 2,162 s each on 16 vCPUs (AMD EPYC, Intel Xeon).", "r²SCAN+rVV10 force constants in VASP, 4 runs (99 to 102 atoms): 641 to 1,168 s each on 16 vCPUs (AMD EPYC, Intel Xeon).", "r²SCAN+rVV10 elastic constants in VASP, 6 runs (99 to 102 atoms): 1,153 to 1,868 s each on 16 vCPUs (AMD EPYC, Intel Xeon).", "HSE06 levels in VASP, 4 runs (99 to 102 atoms): 186 to 313 s each on 16 vCPUs (AMD EPYC, Intel Xeon).", "r²SCAN optical spectrum in VASP, 4 runs (99 to 102 atoms): 614 to 1,248 s each on 16 vCPUs (AMD EPYC)."]}